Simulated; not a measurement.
{"series": "Guests put into the same voids of amorphous Ta₄N, in which only the guest changes", "guest": "Ru", "host": "amorphous Ta₄N", "what": "One extra Ru atom, put in turn into each cell's roomiest void and the roomiest that lies 4.5 Å or more from that, and the lowest way that was found out of the place in which it comes to rest. That can be the site of a host atom, which it has pushed away. These are single hops, often uphill or with neighbours moving too, and not a path across the film.", "method": "Plane-wave PAW DFT in our DFT code, in neutral cells at the host's own lattice, with a Gaussian smearing of 0.1 eV and no vibrational terms. r²SCAN relaxed the atoms to about 0.025 eV/Å, and ran climbing-image elastic bands to 0.06, at the one k-point (¼, ¼, ¼) and without the program's default test that a top has only one unstable direction. Its energies are single points with a search for lower electronic states, on a shifted 2×2×2 mesh, with a smooth cutoff centred on 510 eV, and are extrapolated to no smearing. PBEsol and RPBE have the same structures, scaled to the host's volume in that functional, with no relaxation or search of their own, so a very low barrier can come out negative. They start from r²SCAN's state, or for a foreign guest from V to Ni afresh, with a moment on it.", "search": "The learned potential PET-MAD-S 1.6 let the guest fall, up to six times, to any lower state that it found within 2 Å or behind a barrier under 0.3 eV. It then pulled it in up to 16 directions until it rested in a well 2 Å or more away, and relaxed up to six of those paths. r²SCAN ran up to four of the lowest. From r²SCAN's start, another learned potential then made bands to up to 32 points around the guest, and r²SCAN ran up to three of the lowest. Where r²SCAN met a lower start, both searches proposed again from there, for up to six rounds in all. r²SCAN's lowest band from the last start that moves the guest 1.8 Å or more is given, with any that ends in a well preferred. In 1 of the voids a like guest's result pointed to a much lower path or site, so its path, or its whole structure with this guest in its place, was tried too, with more rounds from any lower start. ", "definitions": "The solution energy is the cell's with the guest, less the host's and that of an atom of the guest's element. Where the host relaxed to a lower state once the guest was taken out, that state is the reference (host_settled_by_eV). The barrier is the path's top over its start, and the top over the element is the sum of those two. Any settling of the glass along the path counts in its top and end. An element's reference is its crystal, relaxed in each functional: hexagonal close-packed Ru. A rate is (kT/h) exp(−barrier/kT), with that prefactor assumed, for a guest that is already at the start. It ignores the hop back, and so is no rate of diffusion. Neighbours lie within 0.45 Å of the sum of the two covalent radii. Charges and volumes are Bader's, and are null where the program warned of unstable basins at or beside the guest, and for Be, whose charges proved erratic. Moments are Hirshfeld's, and in a host that is otherwise no magnet a small one on the cell alone may be an artefact. atoms_near lists those within 3.6 Å of the guest, by their x, y and z from it in Å. band is at the one k-point, and gives each image's distance of the guest from its start in Å, and its energy in eV. Of the other bands, an unfinished one was usually stopped as too high, so its top is no saddle, and one to no well ends under 0.05 eV below its top. band's_warnings are the program's own codes. estimated_change_at_a_relaxed_volume_eV comes from the pressures and the bulk modulus, and isn't included in any value.", "lab_check": "This missed its check. It rests on three loose measurements of Cu's activation energy, with a mark of 25% on average. The last probably includes the energy of solution, and our mean top over the element is 58% under it. We found no value that we could use for amorphous Ta–N, Ta–Si–N, Ti–Si–N, W–N or a carbide. In 32 scored cases in metallic glasses the same barrier was on average 53% off, and too low in all. So these single hops' barriers and rates shouldn't be taken for those of long-range diffusion. No solution energy was checked.", "known_errors": "Sites differ, so in nitrides and carbides a case's mean solution energy has a standard error of about 0.24 eV (34% of its typical size), and its mean barrier one of 0.23 eV (18%). In other hosts those are 0.16 eV (26%) and 0.18 eV (16%). A missed path leaves a barrier too high, and a missed site leaves a solution energy too high and usually its barrier too low. A settling of the glass that no run exposed counts as binding, and leaves a solution energy too low. The later rounds of the search lowered the first round's top by over 0.1 eV in 161 of 791 voids. In 5% of hops the motion across the top is chiefly the host's, so the barrier of the guest's own step may differ. In 15 cases, a search twice as hard from another seed moved 90 solution energies by a mean of 0.24 eV (31% of their mean size): 22 down and 14 up by over 0.1 eV, and at worst by 2.0. It moved 88 barriers by a mean of 0.29 eV (22% of their mean size): 22 down and 24 up by over 0.1 eV, and at worst by 2.5. It moved those 15 cases' mean barriers by a mean of 0.16 eV (12% of their mean size). Going from the one k-point to the mesh moved 1309 barriers of voids and vacancies by a mean of 0.05 eV (5% of their mean size), and a 3×3×3 mesh then moved 16 voids' barriers by a mean of 0.02 eV (1% of their mean size). VASP's r²SCAN, on the same structures, differed from 23 barriers by a mean of 0.005 eV (0.5% of their mean size). The test of a top's order left 13 voids' barriers unchanged, 12 of them in metallic glasses. Three more, in trial cells of nitrides, gave no comparison, as the repeat found a lower start. No larger cell was tried.", "the_host": {"cells": "3 periodic cells with no surface, chosen from four or five for a low energy and no strong Bragg peak, though so small a cell can be partly ordered or demixed. Learned potentials quenched them from the melt (NEP89, under 1 GPa, at about 200 K/ps; PET-MAD-S 1.6 at about 300 K/ps), with springs to keep hot anions from pairing. The learned PET-MAD-S 1.6 annealed each briefly and kept whichever of 650 or more local disturbances, swaps of unlike atoms among them, lowered it, and r²SCAN relaxed it to about zero stress. Such a glass can still settle further, and a deposited film can be more porous, less pure or crystalline.", "atoms_in_a_cell": {"N": 20, "Ta": 80}, "in_r²SCAN_without_spin": {"density_g_cm3": 15.5, "one_cell's_rough_bulk_modulus_GPa": 220, "states_at_the_Fermi_level_per_eV_and_atom": 0.56, "mean_Bader_charges_e": {"N": -1.79, "Ta": 0.45}}}, "over_the_voids": {"solution_energy_eV": {"count": 6, "mean": {"r²SCAN": -0.84, "PBEsol": -0.72, "RPBE": -0.74}, "r²SCAN's_range": [-1.75, 0.8], "r²SCAN's_standard_error": 0.41, "methods'_agreement_beyond_0.05_eV": {"on_each_member's_sign": {"agree": 5, "disagree": 0, "too_close_to_tell": 1}, "on_each_pair's_order": {"agree": 14, "disagree": 0, "too_close_to_tell": 1}}}, "barrier_eV": {"count": 6, "mean": {"r²SCAN": 2.13, "PBEsol": 2.07, "RPBE": 1.97}, "r²SCAN's_range": [0.88], "r²SCAN's_standard_error": 0.46, "methods'_agreement_beyond_0.05_eV": {"on_each_member's_sign": {"agree": 6, "disagree": 0}, "on_each_pair's_order": {"agree": 15, "disagree": 0}}}, "top_over_the_element_eV": {"count": 6, "mean": {"r²SCAN": 1.29, "PBEsol": 1.35, "RPBE": 1.23}, "r²SCAN's_range": [0.69], "r²SCAN's_standard_error": 0.23, "methods'_agreement_beyond_0.05_eV": {"on_each_member's_sign": {"agree": 6, "disagree": 0}, "on_each_pair's_order": {"agree": 12, "disagree": 1, "too_close_to_tell": 2}}}}, "voids": [{"cell": 1, "solution_energy_eV": {"r²SCAN": -1.44, "PBEsol": -1.4, "RPBE": -1.35}, "barrier_eV": {"r²SCAN": 2.2, "PBEsol": 2.46, "RPBE": 2.14}, "top_over_the_element_eV": {"r²SCAN": 0.76, "PBEsol": 1.06, "RPBE": 0.79}, "end_over_start_eV": {"r²SCAN": 1.94, "PBEsol": 1.98, "RPBE": 1.88}, "log10_of_the_hop's_rate_per_s": {"100 °C": {"r²SCAN": -16.8, "PBEsol": -20.3, "RPBE": -16.0, "spread": 4.3}, "400 °C": {"r²SCAN": -3.3, "PBEsol": -5.3, "RPBE": -2.9, "spread": 2.4}}, "in_r²SCAN": {"start's_distance_from_the_void_Å": 0.9, "at_the_start": {"neighbours": {"Ta": {"count": 11, "shortest_Å": 2.53, "mean_Å": 2.89}}, "charge_e": -1.49, "volume_Å³": 20.0, "moment_μB": 0.0, "atoms_near": "Ta -1.15 -2.06 0.91; Ta 2.58 -0.26 -0.34; Ta 1.25 2.10 0.96; Ta -1.08 0.25 -2.38; Ta -1.47 2.36 -0.02; Ta 0.70 -1.94 -2.07; Ta -1.21 0.59 2.77; Ta 1.26 -0.99 2.63; Ta -3.07 0.08 -0.33; Ta 1.10 2.30 -1.95; Ta 1.59 -2.79 0.35; N 1.00 1.08 2.91; N 2.24 -0.33 -2.39; N -2.74 1.29 1.32; N -0.80 -1.54 2.96; N 0.27 3.51 -0.35"}, "host_atoms_displaced_over_1_Å_at_the_start": {"N": 2}, "rise_in_the_cell's_pressure_on_insertion_GPa": 1.47, "estimated_change_at_a_relaxed_volume_eV": {"solution_energy": -0.05, "barrier": -0.11}, "at_the_top": {"neighbours": {"Ta": {"count": 9, "shortest_Å": 2.39, "mean_Å": 2.81}}, "charge_e": -1.42, "volume_Å³": 20.7, "moment_μB": 0.0, "atoms_near": "Ta -0.35 2.26 -0.68; Ta 1.56 -0.80 1.66; Ta -0.99 -2.38 -0.58; Ta -2.61 -0.04 -0.78; Ta -0.58 -0.36 -2.74; Ta 2.35 0.88 -1.34; Ta -0.18 1.74 2.30; N 1.12 -2.83 0.15; Ta 1.98 -2.03 -1.53; Ta 2.33 2.06 1.21"}, "moving_most_across_the_top": "the guest", "at_the_end": {"neighbours": {"Ta": {"count": 12, "shortest_Å": 2.45, "mean_Å": 3.0}}, "charge_e": -1.55, "volume_Å³": 20.7, "moment_μB": 0.0}, "jump_Å": 3.42, "neighbours_left_behind": 6, "other_atoms_that_moved_over_1_Å": ["N 2.5", "Ta 1.2"], "band": [[0.0, 0.0], [0.1, 0.38], [0.0, 0.52], [0.2, 1.84], [0.1, 1.88], [0.2, 0.02], [0.8, 1.69], [2.1, 2.32], [2.9, 2.04], [2.9, 1.97], [3.4, 1.89]], "band's_warnings": ["neb_end_point"], "other_bands'_tops_eV": ["3.66", "3.24 (unfinished)", "3.51 (unfinished)", "4.05 (unfinished)", "4.13 (unfinished)"], "proposed_paths_that_gave_no_band": 1, "moved_with_spin": false, "rise_in_the_cell's_pressure_from_start_to_top_GPa": 1.23}}, {"cell": 1, "solution_energy_eV": {"r²SCAN": -1.45, "PBEsol": -1.3, "RPBE": -1.3}, "barrier_eV": {"PBEsol": 3.45, "RPBE": 3.29}, "top_over_the_element_eV": {"PBEsol": 2.15, "RPBE": 1.98}, "end_over_start_eV": {"PBEsol": 3.2, "RPBE": 2.97}, "log10_of_the_hop's_rate_per_s": {"100 °C": {"r²SCAN": -35.1, "PBEsol": -33.7, "RPBE": -31.5, "spread": 3.6}, "400 °C": {"r²SCAN": -13.5, "PBEsol": -12.7, "RPBE": -11.4, "spread": 2.1}}, "in_r²SCAN": {"start's_distance_from_the_void_Å": 0.7, "at_the_start": {"neighbours": {"Ta": {"count": 11, "shortest_Å": 2.58, "mean_Å": 2.92}}, "charge_e": -1.41, "volume_Å³": 20.4, "moment_μB": 0.0, "atoms_near": "Ta -2.13 1.46 0.01; Ta 1.10 -0.21 2.34; Ta 1.47 2.21 -0.13; Ta 1.69 0.06 -2.07; Ta -2.05 -1.75 0.17; Ta -0.73 1.62 -2.32; Ta 1.85 -2.40 -0.17; Ta -1.96 -0.20 2.42; Ta 3.10 -0.05 0.46; N -0.39 -3.12 0.10; Ta -0.52 2.65 1.94; Ta -0.36 -2.73 -2.00; N 1.69 -2.17 -2.28"}, "host_atoms_displaced_over_1_Å_at_the_start": {"N": 3, "Ta": 2}, "rise_in_the_cell's_pressure_on_insertion_GPa": 0.9, "estimated_change_at_a_relaxed_volume_eV": {"solution_energy": -0.02, "barrier": -0.07}, "at_the_top": {"neighbours": {"N": {"count": 1, "shortest_Å": 2.09, "mean_Å": 2.09}, "Ta": {"count": 12, "shortest_Å": 2.42, "mean_Å": 3.01}}, "charge_e": -0.83, "volume_Å³": 18.5, "moment_μB": 0.0, "atoms_near": "N -0.37 0.42 -2.01; Ta 2.31 0.29 0.65; N -2.54 -0.51 0.54; Ta -1.26 -2.23 0.79; Ta -2.32 -0.32 -1.53; Ta 0.45 0.02 2.76; Ta 0.91 2.61 0.85; Ta 1.76 0.46 -2.26; Ta -0.55 2.55 -1.55; Ta -0.29 -1.72 -2.53; Ta 1.40 -2.32 1.61; Ta 2.21 -2.12 -1.11; Ta -2.38 -0.23 2.65; Ta -1.46 2.55 2.03"}, "moving_most_across_the_top": "N, 4.6 Å from the guest", "at_the_end": {"neighbours": {"N": {"count": 1, "shortest_Å": 2.09, "mean_Å": 2.09}, "Ta": {"count": 10, "shortest_Å": 2.47, "mean_Å": 2.87}}, "charge_e": -0.94, "volume_Å³": 18.5, "moment_μB": 0.0}, "jump_Å": 3.45, "neighbours_left_behind": 7, "other_atoms_that_moved_over_1_Å": ["Ta 2.7", "Ta 2.1", "N 1.1"], "band": [[0.0, 0.0], [0.0, 0.36], [0.0, 0.79], [0.6, 1.44], [1.3, 1.92], [2.0, 2.61], [2.4, 3.02], [2.7, 3.42], [3.4, 3.55], [3.5, 3.27], [3.5, 3.15]], "other_bands'_tops_eV": ["3.87", "2.77 (to no well)", "3.10 (to no well)", "3.79 (unfinished)"], "proposed_paths_that_gave_no_band": 1, "moved_with_spin": false, "rise_in_the_cell's_pressure_from_start_to_top_GPa": 1.1}}, {"cell": 2, "solution_energy_eV": {"r²SCAN": -0.04, "PBEsol": 0.02, "RPBE": -0.03}, "barrier_eV": {"r²SCAN": 1.0, "PBEsol": 0.9, "RPBE": 0.88}, "top_over_the_element_eV": {"r²SCAN": 0.96, "PBEsol": 0.92, "RPBE": 0.85}, "end_over_start_eV": {"r²SCAN": 0.67, "PBEsol": 0.51, "RPBE": 0.61}, "log10_of_the_hop's_rate_per_s": {"100 °C": {"r²SCAN": -0.6, "PBEsol": 0.7, "RPBE": 1.0, "spread": 1.6}, "400 °C": {"r²SCAN": 5.7, "PBEsol": 6.4, "RPBE": 6.5, "spread": 0.8}}, "in_r²SCAN": {"start's_distance_from_the_void_Å": 1.3, "at_the_start": {"neighbours": {"Ta": {"count": 10, "shortest_Å": 2.44, "mean_Å": 2.9}}, "charge_e": -1.46, "volume_Å³": 20.5, "moment_μB": 0.0, "atoms_near": "Ta -0.49 1.92 -1.42; Ta 1.50 -1.89 0.59; Ta 0.85 0.43 2.36; Ta 1.91 0.35 -1.84; Ta -2.70 0.20 -0.06; N -1.98 -0.52 -2.05; Ta -1.22 -1.94 1.97; Ta 1.72 2.56 0.26; Ta -1.02 2.55 1.63; N 0.73 -0.74 -3.16; N -0.95 0.87 3.10; Ta -1.97 -2.46 -1.19; N 2.60 -0.92 1.99; Ta 1.00 -2.53 -2.11; N -3.00 -1.77 0.75"}, "host_atoms_displaced_over_1_Å_at_the_start": {"N": 2}, "rise_in_the_cell's_pressure_on_insertion_GPa": 2.11, "estimated_change_at_a_relaxed_volume_eV": {"solution_energy": -0.1, "barrier": -0.04}, "at_the_top": {"neighbours": {"Ta": {"count": 8, "shortest_Å": 2.5, "mean_Å": 2.73}}, "charge_e": -1.41, "volume_Å³": 20.5, "moment_μB": 0.0, "atoms_near": "Ta 1.92 -1.23 1.02; Ta -0.22 2.51 -0.50; Ta -1.66 -1.85 -0.72; Ta -2.33 0.71 0.92; Ta 2.26 1.08 -1.28; Ta 1.45 -1.81 -1.69; Ta -0.80 -1.29 2.47; N 1.17 -0.02 -2.72; Ta 1.14 1.13 2.54; N -2.67 -1.31 1.34; N -2.45 2.36 -0.34; N 1.04 -2.52 2.34"}, "moving_most_across_the_top": "the guest", "at_the_end": {"neighbours": {"N": {"count": 1, "shortest_Å": 2.12, "mean_Å": 2.12}, "Ta": {"count": 10, "shortest_Å": 2.48, "mean_Å": 2.84}}, "charge_e": -1.22, "volume_Å³": 19.4, "moment_μB": 0.0}, "jump_Å": 2.05, "neighbours_left_behind": 4, "other_atoms_that_moved_over_1_Å": ["N 2.8"], "band": [[0.0, 0.0], [0.1, 0.82], [0.1, 0.44], [1.0, 1.05], [1.2, 0.98], [2.0, 0.87], [2.0, 0.72]], "other_bands'_tops_eV": ["1.43", "3.24 (unfinished)", "3.80 (unfinished)"], "moved_with_spin": false, "rise_in_the_cell's_pressure_from_start_to_top_GPa": 0.42}}, {"cell": 2, "solution_energy_eV": {"r²SCAN": -1.75, "PBEsol": -1.55, "RPBE": -1.58}, "barrier_eV": {"r²SCAN": 3.32, "PBEsol": 3.14, "RPBE": 3.05}, "top_over_the_element_eV": {"r²SCAN": 1.57, "PBEsol": 1.59, "RPBE": 1.46}, "end_over_start_eV": {"r²SCAN": 2.72, "PBEsol": 2.58, "RPBE": 2.5}, "log10_of_the_hop's_rate_per_s": {"100 °C": {"r²SCAN": -31.9, "PBEsol": -29.5, "RPBE": -28.3, "spread": 3.6}, "400 °C": {"r²SCAN": -11.7, "PBEsol": -10.4, "RPBE": -9.7, "spread": 2.0}}, "in_r²SCAN": {"start's_distance_from_the_void_Å": 0.4, "at_the_start": {"neighbours": {"Ta": {"count": 11, "shortest_Å": 2.44, "mean_Å": 2.85}}, "charge_e": -1.66, "volume_Å³": 19.8, "moment_μB": 0.0, "atoms_near": "Ta -2.24 -0.58 0.78; Ta -0.09 -2.21 -1.25; Ta 2.05 0.01 -1.67; Ta -0.78 2.10 1.43; Ta 1.80 -1.81 1.02; Ta -2.11 1.48 -1.04; Ta 2.27 1.23 1.23; Ta 0.78 2.73 -0.66; Ta 0.56 -0.17 2.97; Ta -0.24 1.06 -3.05; Ta -0.90 -2.81 1.86"}, "host_atoms_displaced_over_1_Å_at_the_start": {}, "rise_in_the_cell's_pressure_on_insertion_GPa": 1.51, "estimated_change_at_a_relaxed_volume_eV": {"solution_energy": -0.05, "barrier": -0.09}, "at_the_top": {"neighbours": {"Ta": {"count": 8, "shortest_Å": 2.44, "mean_Å": 2.73}}, "charge_e": -1.43, "volume_Å³": 20.5, "moment_μB": 0.0, "atoms_near": "Ta 1.24 -1.77 -1.13; Ta 1.42 -0.58 1.93; Ta -1.60 0.41 1.87; Ta -0.81 2.41 -0.50; Ta -1.04 -0.45 -2.52; Ta 1.38 1.32 -2.09; Ta -2.89 -0.27 -0.51; N -0.83 1.61 -2.52; Ta 3.16 0.85 0.10"}, "moving_most_across_the_top": "the guest", "at_the_end": {"neighbours": {"Ta": {"count": 10, "shortest_Å": 2.38, "mean_Å": 2.84}}, "charge_e": -1.61, "volume_Å³": 20.6, "moment_μB": 0.0}, "jump_Å": 3.06, "neighbours_left_behind": 6, "other_atoms_that_moved_over_1_Å": ["Ta 2.0", "Ta 1.8"], "band": [[0.0, 0.0], [0.1, 0.15], [0.2, 0.73], [0.4, 1.3], [0.6, 1.53], [0.8, 1.64], [1.1, 2.08], [1.6, 2.95], [2.0, 3.42], [2.7, 3.02], [3.1, 2.77]], "other_bands'_tops_eV": ["3.42", "3.50", "3.55 (unfinished)", "3.66 (unfinished)"], "moved_with_spin": false, "rise_in_the_cell's_pressure_from_start_to_top_GPa": 0.96}}, {"cell": 3, "solution_energy_eV": {"r²SCAN": -1.13, "PBEsol": -0.97, "RPBE": -1.01}, "barrier_eV": {"r²SCAN": 1.82, "PBEsol": 1.77, "RPBE": 1.77}, "top_over_the_element_eV": {"r²SCAN": 0.69, "PBEsol": 0.8, "RPBE": 0.76}, "end_over_start_eV": {"r²SCAN": 1.3, "PBEsol": 1.25, "RPBE": 1.22}, "log10_of_the_hop's_rate_per_s": {"100 °C": {"r²SCAN": -11.7, "PBEsol": -11.1, "RPBE": -11.0, "spread": 0.7}, "400 °C": {"r²SCAN": -0.5, "PBEsol": -0.1, "RPBE": -0.1, "spread": 0.4}}, "in_r²SCAN": {"start's_distance_from_the_void_Å": 0.3, "at_the_start": {"neighbours": {"Ta": {"count": 10, "shortest_Å": 2.48, "mean_Å": 2.76}}, "charge_e": -1.61, "volume_Å³": 18.9, "moment_μB": 0.0, "atoms_near": "Ta -2.01 0.21 1.43; Ta -1.06 -2.22 -0.48; Ta -0.12 -0.03 -2.53; Ta 0.02 2.19 1.32; Ta 1.78 1.67 -1.11; Ta -0.03 -1.70 2.17; Ta 2.48 -0.04 1.43; Ta 1.82 -2.20 -0.49; N 2.86 -0.23 -0.66; Ta -2.67 0.28 -1.56; Ta -1.16 2.77 -1.14; N 0.35 2.12 -2.56"}, "host_atoms_displaced_over_1_Å_at_the_start": {}, "rise_in_the_cell's_pressure_on_insertion_GPa": 1.71, "estimated_change_at_a_relaxed_volume_eV": {"solution_energy": -0.06, "barrier": 0.0}, "at_the_top": {"neighbours": {"Ta": {"count": 10, "shortest_Å": 2.46, "mean_Å": 2.94}}, "charge_e": -1.35, "volume_Å³": 21.0, "moment_μB": 0.0, "atoms_near": "Ta -0.09 1.65 -1.82; Ta -2.43 0.48 0.09; Ta -0.91 -1.89 1.41; Ta 1.80 2.04 0.58; Ta 1.04 -2.43 -1.28; N 2.82 0.12 1.11; Ta 1.96 -1.92 1.30; Ta 2.89 -0.05 -1.01; Ta -2.05 -2.09 -1.32; Ta -1.30 3.06 0.56; N 0.44 3.40 -0.57; Ta -1.80 0.53 2.98"}, "moving_most_across_the_top": "the guest", "at_the_end": {"neighbours": {"Ta": {"count": 10, "shortest_Å": 2.49, "mean_Å": 2.81}}, "charge_e": -1.77, "volume_Å³": 21.0, "moment_μB": 0.0}, "jump_Å": 2.74, "neighbours_left_behind": 5, "other_atoms_that_moved_over_1_Å": ["Ta 2.0", "Ta 1.6"], "band": [[0.0, 0.0], [0.3, 0.56], [0.6, 0.8], [0.7, 0.87], [0.7, 0.83], [1.1, 1.18], [1.8, 1.85], [2.2, 1.76], [2.5, 1.66], [2.6, 1.37], [2.7, 1.22]], "other_bands'_tops_eV": ["1.85", "2.40 (unfinished)", "2.67 (unfinished)"], "moved_with_spin": false, "rise_in_the_cell's_pressure_from_start_to_top_GPa": -0.02}}, {"cell": 3, "solution_energy_eV": {"r²SCAN": 0.8, "PBEsol": 0.87, "RPBE": 0.82}, "barrier_eV": {"r²SCAN": 0.88, "PBEsol": 0.73, "RPBE": 0.72}, "top_over_the_element_eV": {"r²SCAN": 1.68, "PBEsol": 1.6, "RPBE": 1.55}, "end_over_start_eV": {"r²SCAN": -0.15, "PBEsol": -0.17, "RPBE": -0.22}, "log10_of_the_hop's_rate_per_s": {"100 °C": {"r²SCAN": 1.0, "PBEsol": 3.0, "RPBE": 3.1, "spread": 2.1}, "400 °C": {"r²SCAN": 6.5, "PBEsol": 7.7, "RPBE": 7.7, "spread": 1.2}}, "in_r²SCAN": {"start's_distance_from_the_void_Å": 0.8, "at_the_start": {"neighbours": {"N": {"count": 1, "shortest_Å": 2.29, "mean_Å": 2.29}, "Ta": {"count": 10, "shortest_Å": 2.36, "mean_Å": 2.83}}, "charge_e": -1.31, "volume_Å³": 18.5, "moment_μB": 0.0, "atoms_near": "N 0.55 -2.16 -0.49; Ta -0.07 1.44 -1.86; Ta 1.32 -0.03 2.10; Ta -1.19 -1.97 0.93; Ta 2.20 -0.62 -1.23; Ta -1.15 2.52 0.47; Ta -2.79 0.10 -0.84; Ta -0.78 -2.01 -2.02; N -2.64 -0.49 1.36; Ta 2.25 2.02 0.46; Ta -1.12 0.44 2.92; Ta 2.04 -2.72 0.85"}, "host_atoms_displaced_over_1_Å_at_the_start": {}, "rise_in_the_cell's_pressure_on_insertion_GPa": 1.99, "estimated_change_at_a_relaxed_volume_eV": {"solution_energy": -0.09, "barrier": 0.0}, "at_the_top": {"neighbours": {"Ta": {"count": 9, "shortest_Å": 2.39, "mean_Å": 2.77}}, "charge_e": -1.35, "volume_Å³": 19.0, "moment_μB": 0.0, "atoms_near": "Ta -0.45 0.42 -2.31; Ta 1.27 -0.46 2.05; Ta -1.36 2.16 0.30; Ta -1.10 -2.23 0.86; Ta 1.99 -1.19 -1.33; Ta 2.20 1.64 0.45; N 0.52 -2.74 -0.54; Ta -2.91 -0.29 -0.84; Ta -1.20 0.05 2.86; N -2.68 -0.87 1.32; N 0.61 3.11 0.74; Ta -0.94 -2.51 -1.93"}, "moving_most_across_the_top": "Ta, 2.4 Å from the guest", "at_the_end": {"neighbours": {"Ta": {"count": 10, "shortest_Å": 2.46, "mean_Å": 2.89}}, "charge_e": -1.48, "volume_Å³": 21.0, "moment_μB": 0.0}, "jump_Å": 2.16, "neighbours_left_behind": 6, "other_atoms_that_moved_over_1_Å": ["Ta 2.0"], "band": [[0.0, 0.0], [0.4, 0.82], [0.4, 0.48], [0.7, 0.43], [1.1, 0.38], [1.7, 0.19], [2.2, -0.15]], "other_bands'_tops_eV": ["0.82", "0.82", "0.94", "0.94", "1.51 (unfinished)", "1.08 (unfinished)"], "moved_with_spin": false, "rise_in_the_cell's_pressure_from_start_to_top_GPa": 0.01}}], "run_times": ["a search for paths on the learned potential PET-MAD-S 1.6 (101 atoms): 3,007 s on 16 vCPUs (Intel Xeon).", "r²SCAN relaxations and elastic bands in our DFT code, for a guest in a void, 13 runs (101 atoms): 53 to 142 s each on one H200.", "searches for saddles and their ends with a learned potential, and not DFT, 7 runs (101 atoms): 27 to 112 s each on one shared H100.", "searches for lower electronic states, and single points in r²SCAN, PBEsol and RPBE, in our DFT code, 7 runs (100 to 101 atoms): 51 to 161 s each on one H200.", "r²SCAN relaxations and elastic bands in our DFT code, for a guest in a void, 3 runs (101 atoms): 22 to 142 s each on one H100.", "a search for paths on the learned potential PET-MAD-S 1.6, 2 runs (101 atoms): 1,108 to 1,253 s each on 4 vCPUs (AMD EPYC, Intel Xeon).", "searches for lower electronic states, and single points in r²SCAN, PBEsol and RPBE, in our DFT code, 2 runs (100 to 101 atoms): 65 to 152 s each on one H100.", "r²SCAN relaxation of an element's crystal in our DFT code (2 atoms): 12 s on 8 vCPUs (AMD EPYC).", "PBEsol relaxation of an element's crystal in our DFT code (2 atoms): 9 s on 8 vCPUs (AMD EPYC).", "RPBE relaxation of an element's crystal in our DFT code (2 atoms): 8 s on 8 vCPUs (AMD EPYC)."]}